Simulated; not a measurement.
{"formula": "C14H14N4O6", "space_group": "P-1", "property": "electric field gradients and quadrupole couplings", "method": {"name": "r²SCAN+rVV10", "program": "dft", "known_error": "In our tests on 74 crystals, 83 quadrupole couplings of various elements lay typically 10% from the measured ones, and within 25% four times in five, though small ones can be far off."}, "notes": ["The gradients are for atoms at rest. Vzz is the tensor's principal value of largest size. A coupling is the size of eQVzz/h, for the isotope's tabulated quadrupole moment Q (Stone, IAEA, INDC(NDS)-0833, 2021). A site's number counts its element's sites in the structure's order.", "Our tests had no ²H, and no ¹⁴N in a molecule. Where water or a CH₃, NH₃ or NH₄ group turns, a measured coupling is an average, and can be far smaller."], "caution": "Some of these results are doubtful; see the notes after them.", "values": {"sites": {"C1": {"Vzz_1e21_V_per_m2": 3.92, "asymmetry": 0.21}, "C2": {"Vzz_1e21_V_per_m2": 3.03, "asymmetry": 0.44}, "C3": {"Vzz_1e21_V_per_m2": 3.51, "asymmetry": 0.28}, "C4": {"Vzz_1e21_V_per_m2": -3.04, "asymmetry": 0.59}, "C5": {"Vzz_1e21_V_per_m2": 3.44, "asymmetry": 0.58}, "C6": {"Vzz_1e21_V_per_m2": 3.73, "asymmetry": 0.1}, "C7": {"Vzz_1e21_V_per_m2": 3.85, "asymmetry": 0.19}, "H1": {"Vzz_1e21_V_per_m2": 2.83, "asymmetry": 0.03, "isotope": "2H", "quadrupole_coupling_size_MHz": 0.195, "highest_NQR_line_MHz": 0.148}, "H2": {"Vzz_1e21_V_per_m2": 2.71, "asymmetry": 0.04, "isotope": "2H", "quadrupole_coupling_size_MHz": 0.187, "highest_NQR_line_MHz": 0.142}, "H3": {"Vzz_1e21_V_per_m2": 2.58, "asymmetry": 0.07, "isotope": "2H", "quadrupole_coupling_size_MHz": 0.178, "highest_NQR_line_MHz": 0.137}, "H4": {"Vzz_1e21_V_per_m2": 2.62, "asymmetry": 0.08, "isotope": "2H", "quadrupole_coupling_size_MHz": 0.181, "highest_NQR_line_MHz": 0.139}, "H5": {"Vzz_1e21_V_per_m2": 2.75, "asymmetry": 0.05, "isotope": "2H", "quadrupole_coupling_size_MHz": 0.19, "highest_NQR_line_MHz": 0.145}, "H6": {"Vzz_1e21_V_per_m2": 2.77, "asymmetry": 0.06, "isotope": "2H", "quadrupole_coupling_size_MHz": 0.192, "highest_NQR_line_MHz": 0.146}, "H7": {"Vzz_1e21_V_per_m2": 2.77, "asymmetry": 0.06, "isotope": "2H", "quadrupole_coupling_size_MHz": 0.191, "highest_NQR_line_MHz": 0.146}, "O1": {"Vzz_1e21_V_per_m2": -22.3, "asymmetry": 0.64, "isotope": "17O", "quadrupole_coupling_size_MHz": 13.8, "highest_NQR_line_MHz": 3.88}, "O2": {"Vzz_1e21_V_per_m2": -22.2, "asymmetry": 0.68, "isotope": "17O", "quadrupole_coupling_size_MHz": 13.7, "highest_NQR_line_MHz": 3.84}, "O3": {"Vzz_1e21_V_per_m2": -18.4, "asymmetry": 0.88, "isotope": "17O", "quadrupole_coupling_size_MHz": 11.4, "highest_NQR_line_MHz": 3.08}, "N1": {"Vzz_1e21_V_per_m2": -10.2, "asymmetry": 0.27, "Vzz_axis": "at 59° to its shortest bond (to C)", "isotope": "14N", "quadrupole_coupling_size_MHz": 5.02, "highest_NQR_line_MHz": 4.11}, "N2": {"Vzz_1e21_V_per_m2": -2.33, "asymmetry": 0.08, "Vzz_axis": "at 62° to its shortest bond (to O)", "isotope": "14N", "quadrupole_coupling_size_MHz": 1.15, "highest_NQR_line_MHz": 0.887}}}, "structure": {"cell": {"a": 6.405, "b": 6.596, "c": 8.953, "alpha": 89.12, "beta": 85.43, "gamma": 64.46}, "sites": [["C", "2i", 0.0415, 0.161, 0.2564], ["C", "2i", 0.0273, 0.5822, 0.5394], ["C", "2i", 0.0989, 0.3132, 0.3265], ["C", "2i", 0.137, 0.8815, 0.6749], ["C", "2i", 0.2562, 0.7705, 0.5419], ["C", "2i", 0.4, 0.3506, -0.0048], ["C", "2i", 0.5085, 0.5723, 0.144], ["H", "2i", 0.1292, 0.0782, 0.1509], ["H", "2i", 0.2395, 0.3507, 0.2805], ["H", "2i", 0.2142, 0.4604, 1.0202], ["H", "2i", 0.3267, 0.6881, 0.1743], ["H", "2i", 0.3969, 0.8029, 0.4893], ["H", "2i", 0.4222, 0.1786, -0.02], ["H", "2i", 0.3898, 0.4361, 0.7622], ["O", "2i", 0.09, 0.142, 0.8576], ["O", "2i", 0.3618, 0.0748, 0.6791], ["O", "2i", 0.525, 0.3524, 0.1197], ["N", "2i", 0.2019, 0.6233, 0.4755], ["N", "2i", 0.2012, 0.0433, 0.7422]], "relaxed_in": "r²SCAN+rVV10", "starting_structure": "a measured one from the Crystallography Open Database"}, "ground_state": {"method": "r²SCAN+rVV10", "program": "dft", "energy_above_hull_meV_per_atom": 429, "magnetic_order": "none"}, "notes_on_the_results": {"notes": ["By Löwdin's projections, N1's p orbital along the axis of Vzz holds 1.62 electrons, and the two across it 1.14 each on average; N2's p orbital along the axis of Vzz holds 1.13 electrons, and the two across it 1.06 each on average. These counts move charge from anions to cations, so they compare only between sites with like neighbours, and to about 0.03 electron. In our tests such counts followed large changes of a gradient, but not always those of about 10%.", "Where the asymmetry is near 1, Vzz's sign and axis say little.", "The remaining notes are on the crystal's structure and ground state.", "Its volume ends 7% smaller than in the measured structure from which it began. The calculation leaves out thermal and zero-point expansion.", "In our tests on crystals of molecules, so narrow a gap in r²SCAN+rVV10 was typically 25 to 40% narrower than HSE06's, which may itself be too narrow."]}, "run_times": {"this_property": ["r²SCAN+rVV10 single point with electric field gradients (38 atoms, 144 k-points): 27 s on 16 vCPUs (Intel Xeon).", "r²SCAN+rVV10 single point (38 atoms, 144 k-points): 15 s on 16 vCPUs (AMD EPYC).", "Together these used 11 vCPU-minutes."]}}